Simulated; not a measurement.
{"formula": "ReSi", "space_group": "P2_13", "property": "relaxed structure and ground state", "method": {"name": "vdW-DF3-opt2", "program": "VASP 6.6.1", "in_general": "The crystal is relaxed with density functional theory in VASP, a plane-wave PAW code, using vdW-DF3-opt2, a nonlocal van der Waals functional, with spin. DFT starts from a learned potential's guess (PET-MAD or PET-OMat) where that lies near the starting structure, and from the starting structure too where the guess goes far. A few collinear magnetic orders are tried wherever a moment survives, and the relaxation keeps the starting symmetry unless such an order lowers it. All this is at 0 K, for perfectly ordered crystals, without zero-point energy, spin–orbit coupling or a Hubbard U. VASP gives the energies, forces and stresses, and our own optimiser moves the atoms and the cell, with the stress corrected for the finite cutoff."}, "values": {"volume_Å3_per_atom": 13.69, "density_g_per_cm3": 12.99, "formation_energy_eV_per_atom": -0.264, "band_gap_eV": 0.0, "magnetic_order": "none"}, "structure": {"cell": {"a": 4.785}, "sites": [["Re", "4a", 0.1158, 0.1158, 0.1158], ["Si", "4a", 0.4056, 0.4056, 0.4056]], "relaxed_in": "vdW-DF3-opt2", "starting_structure": "a measured one from the Crystallography Open Database", "before_relaxation": {"space_group": "P2_13", "cell": {"a": 4.775}, "sites": [["Re", "4a", 0.11, 0.11, 0.11], ["Si", "4a", 0.41, 0.41, 0.41]]}}, "measured": ["Measured at an unlisted temperature: a = 4.775 Å (McNees and Searcy, Journal of the American Chemical Society 77, 5290, 1955; COD 4124670). The relaxed volume is 0.6% larger. In the measured cell, the relaxed fractional coordinates put every atom within 0.05 Å of its measured place."], "notes_on_the_results": {"notes": ["Relaxed ReSi: space group P2_13, 8 atoms in the primitive cell, 13.69 Å³ per atom, 12.99 g/cm³", "Neighbours: Re has 7 Si (1 at 2.40, 3 at 2.50 and 3 at 2.69 Å) and 6 Re at 2.93 Å. Si has 7 Re (1 at 2.40, 3 at 2.50 and 3 at 2.69 Å). The shortest Si–Si distance is 2.96 Å.", "Formation energy: −0.264 eV per atom, from hcp Re (space group P6_3/mmc) and Si (space group Fd-3m).", "Magnetism: no moments. No lower state came from starting with parallel spins.", "Band gap (vdW-DF3-opt2): none, so it is a metal. The density of states at the Fermi level, averaged over about 0.1 eV, is 0.67 per eV per atom."]}, "run_times": {"this_calculation": ["VASP, vdW-DF3-opt2 single point, 4 runs (8 atoms): from 19 s (54 k-points, spin-polarised, light settings) to 41 s (250 k-points, spin-polarised, light settings) on 16 vCPUs (AMD EPYC), summing to 2.1 min.", "The learned potential PET-OMat, finite-difference Hessian to precondition DFT's relaxation (8 atoms): 10 s on 4 vCPUs (Intel Xeon).", "VASP, vdW-DF3-opt2 relaxation (8 atoms, 250 k-points, 3 steps): 1.8 min on 16 vCPUs (AMD EPYC).", "VASP, vdW-DF3-opt2 single point with band energies (8 atoms, 432 k-points, bands at 69 k-points): 83 s on 16 vCPUs (AMD EPYC).", "Together these used 85 vCPU-minutes."]}}